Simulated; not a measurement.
{"formula": "BiCoSe", "space_group": "Pmn2_1", "property": "Bader charges", "method": {"name": "r²SCAN, with Bader's analysis of the density", "program": "our DFT code", "known_error": "In our tests on over 100 crystals, our DFT code's and VASP's mean charges of an element differed by 0.01 e in the median, and by about 0.3 e at most, in perchlorates, where our DFT code's match a calculation with all the electrons."}, "notes": ["A Bader charge is not an oxidation state: in a salt it's usually smaller, and in an alloy it also counts how the atoms share the space.", "Our own script averages the atoms' charges, and gives any maximum of the density on a bond between two like atoms of a non-metal or metalloid to those atoms.", "Electrons between the atoms, as in an electride, count as an atom's unless the density has a maximum there.", "The values leave out spin–orbit coupling.", "The remaining notes are on the crystal's structure and ground state.", "r²SCAN puts the magnetic metals Cr, Fe and Co too low in energy beside many of their compounds, so this crystal's energy above the hull may be too high."], "caution": "The crystal's structure or ground state is in some doubt; see the notes after the results.", "structure": {"cell": {"a": 3.773, "b": 5.176, "c": 6.139}, "sites": [["Bi", "2a", 0, 0.0278, 0], ["Co", "2a", 0, 0.283, 0.3616], ["Se", "2a", 0, 0.4604, 0.7225]], "relaxed_in": "r²SCAN", "starting_structure": "a calculated one from the Alexandria database"}, "values": {"mean_charges_e": {"Bi": 0.4, "Co": 0.2, "Se": -0.6}, "mean_basin_volumes_Å3": {"Bi": 24.6, "Co": 12.4, "Se": 22.9}}, "ground_state": {"method": "r²SCAN", "program": "our DFT code", "energy_above_hull_meV_per_atom": 98, "magnetic_order": "antiferromagnetic"}, "notes_on_the_results": {"notes": ["The remaining notes are on the crystal's structure and ground state.", "DFT often gives a metal weak moments that the real one lacks, so this one's may not be real."]}, "run_times": {"this_property": ["Our DFT code, r²SCAN single point with Bader charges (12 atoms, 8×8×8 k-mesh, spin-polarised): 72 s on 16 vCPUs (AMD EPYC)."]}}